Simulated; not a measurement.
{"property": "adsorption energy", "adsorbate": "BuNH2", "adsorbate_name": "butylamine", "adsorbate_formula": "C4H11N", "surface": "bare Ru(0001)", "series": ["Adsorption of ammonia and the primary amines, RNH2, on bare Ru(0001), changing the group R", "Adsorption of butyl compounds, BuX, on bare Ru(0001), changing the head group X", "Adsorption of BuNH2 on the close-packed faces of bare metals, changing the metal", "Adsorption of BuNH2 on the metals, nitrides and oxides that meet in selective deposition, changing the surface", "Adsorption of BuNH2 on Ru(0001), changing how the surface is ended"], "definition": "The energy of the slab with one adsorbate, less those of the relaxed clean slab and the free adsorbate, so that a negative one means binding. It has no zero-point, thermal or spin–orbit term.", "method": "Plane-wave PAW DFT, with a dipole correction and Gaussian smearing of 0.2 eV, extrapolated to none. r²SCAN+rVV10 relaxed the slabs at a cutoff of 570 eV with a shifted 2×2 mesh, and their energies are single points with a shifted 3×3 mesh. rev-vdW-DF2 and vdW-DF2 each relaxed the lowest structure and its references again, with no search of its own (so a looser form may be lower in it) and with the slab scaled to its own lattice, at 510 eV (570 for vdW-DF2). The free adsorbate is in a box, at Γ with 0.01 eV of smearing, relaxed from a conformer that the learned potential OrbMol chose. The DFT code's cutoffs are the middle of a smooth edge, and its single points have its search for lower electronic states. The slab's runs have no spin.", "slab": "The slab was cut from the bulk crystal, with 4 atomic layers. The lowest 2 are held at the bulk's places. Its cell has 64 Ru, and one adsorbate on one side, which is 0.99 per nm².", "search": "The learned potential PET-MAD with D3 and another learned potential proposed poses from 240 starts and 48 further moves. DFT took a few steps in 10 trials, and went on to relax 2. The search was for the whole molecule, and didn't look for its reactions, whose products may lie much lower. Starts were put in contact, so a barrier may lie between the gas and a structure here.", "known_errors": "Against 16 measured energies of NH₃ and small organic molecules on Cu, Ag, Au and Pt, r²SCAN+rVV10 failed our check. It missed them by 0.22 eV on average (31% of their mean), always binding too strongly, and changes between like cases by 0.22 eV (42%). The other methods' errors in the energies were 11% in rev-vdW-DF2, 34% in vdW-DF2 and 55% in RPBE (4 cases). Against the RPA on its own structures, on Cu, Ru, Mo and TiN, r²SCAN+rVV10 bound molecules more strongly by 0.42 eV on average (44%, in 38 cases), and atoms and radicals by 0.45 eV (12%, in 17). rev-vdW-DF2 did so by 21% and 13%. In 70 random cases, two searches that were at least as thorough as this one differed by over 0.05 eV in five (by up to 1.2 eV, or about 50%), and in a sixth only one of them found a minimum with the molecule whole. So a lower structure is missed in a few per cent or more. In 25 cases, 1.3 to 2 times the area moved the energy by 0.02 eV on average (1%), and 0.19 at most. On ten metallic faces two more held layers moved CO's and O's energies by 0.06 eV on average (2%), and by 0.13 at most.", "adsorption_energy_eV": {"r²SCAN+rVV10": -1.85, "rev-vdW-DF2": -1.63, "vdW-DF2": -1.21}, "agreement": "The 3 functionals agree on the sign. They span 0.64 eV, or 35% of r²SCAN+rVV10's value.", "log10_of_the_desorption_rate_per_s": {"about": "Only an estimate, which takes the binding energy for the barrier. Its prefactor of 1e16 per second is assumed, and could be off by two or three powers of ten. Each 0.1 eV of error in the energy is about another, and r²SCAN+rVV10 mostly binds too strongly, so the true rate is probably higher, and may lie outside the range. A reaction may come first.", "150 °C": {"r²SCAN+rVV10": -6, "range_over_the_functionals": [-6, 2]}, "300 °C": {"r²SCAN+rVV10": 0, "range_over_the_functionals": [0, 5]}}, "in_r²SCAN+rVV10": {"geometry": {"about": "A bond here is a distance within 0.4 Å of the sum of two covalent radii, or 0.3 Å with H.", "binding": "Its N is bonded to 1 Ru of the surface.", "bonds_to_the_surface": {"adsorbate N (which had bonds to 1 C and 2 H) to surface Ru": {"ang": [2.21], "bond_index_ICOBI": [0.35]}}, "height_of_its_lowest_N_over_the_outermost_Ru_ang": 2.26, "its_most_changed_bonds_free_and_adsorbed_ang": {"C–N": [[1.461, 1.483]], "C–H": [[1.097, 1.115], [1.095, 1.106], [1.092, 1.1], [1.095, 1.098]], "C–C": [[1.526, 1.513], [1.524, 1.519], [1.523, 1.519]]}, "angles_free_and_adsorbed_deg": {"at its bonded N": [[106.0, 109.8, 109.9], [105.9, 109.1, 109.9]]}, "largest_move_in_the_slab_but_for_H_ang": {"Ru": 0.06}, "shortest_distance_to_its_periodic_images_ang": 5.35}, "parts_of_the_energy_eV": {"straining_the_slab": 0.06, "straining_the_adsorbate": 0.08, "between_its_periodic_images_without_the_slab": 0.0, "joining_the_two_in_those_shapes": -1.99}, "rVV10's_term_within_the_whole_eV": -0.57, "bader_charges_e": {"net_on_the_adsorbate's_atoms": 0.09, "at_its_closest_bonds_before_and_after": {"adsorbate N (which had bonds to 1 C and 2 H)": [-1.04, -1.06], "surface Ru": [-0.06, 0.12]}}, "dipole_of_the_free_adsorbate_debye": 1.37, "work_function_clean_and_covered_eV": [5.15, 3.85], "d_band_centre_of_the_clean_site_from_the_fermi_level_eV": {"Ru": -1.59}, "other_relaxed_structures": [{"binding": "Its N is bonded to 1 Ru of the surface.", "closest_bonds": ["adsorbate N (which had bonds to 1 C and 2 H) to surface Ru, 2.21 Å"], "energy_from_the_same_zero_eV": -1.82}], "structure": {"about": "In Å, from the slab's nearest atom, with z along the outward normal.", "cell_ang": [[10.788, 0.0, 0.0], [-5.394, 9.343, 0.0], [0.0, 0.0, 27.0]], "adsorbate": ["C 0.71 -2.34 3.50", "C -0.65 -1.67 3.38", "C -0.53 -0.17 3.13", "C -1.83 0.59 3.15", "N -2.86 0.00 2.26", "H 1.32 -2.14 2.61", "H 1.26 -1.96 4.36", "H 0.62 -3.42 3.60", "H -1.20 -2.14 2.54", "H -1.25 -1.85 4.28", "H -0.01 -0.01 2.16", "H 0.14 0.28 3.86", "H -2.22 0.62 4.18", "H -1.68 1.62 2.82", "H -3.75 0.48 2.41", "H -3.03 -0.97 2.53"], "nearest_atoms_of_the_slab": ["Ru 0.00 0.00 0.00", "Ru -2.72 0.00 0.06", "Ru -1.37 -2.37 0.00", "Ru 1.33 -2.35 0.00", "Ru -1.36 2.36 -0.01", "Ru -5.45 -0.01 -0.01", "Ru -4.08 2.36 -0.01", "Ru -4.08 -2.37 -0.01", "Ru 2.69 -0.01 0.00", "Ru 1.33 2.34 0.00", "Ru 4.03 -2.33 0.00", "Ru -0.02 -4.68 0.00", "Ru 2.68 -4.69 0.00", "Ru -2.72 -4.67 0.00"]}}, "as_the_other_functionals_relaxed_it": {"rev-vdW-DF2": {"lattice_longer_by_percent": 0.5, "bond_from_its_N_to_Ru_ang": 2.21}, "vdW-DF2": {"lattice_longer_by_percent": 3.6, "bond_from_its_N_to_Ru_ang": 2.32}}, "orbital_levels_from_the_vacuum_eV": {"about": "An empty level within 1.2 eV of the vacuum is left out.", "r²SCAN+rVV10": {"free_adsorbate": {"highest_filled": -5.62}}}, "runs_below": "They are those on the slab with its adsorbate, and any that ran out of memory. The references' had like inputs, and are left out with their warnings. The first steps were stopped after six on purpose, which the DFT code can call a failure.", "run_times": ["relaxations with a learned potential, and not DFT (80 atoms): 24 s on one shared H100.", "search for poses with the learned potential PET-MAD-S 1.6.0 and D3 (80 atoms): 900 s on 16 vCPUs (AMD EPYC).", "r²SCAN+rVV10 first steps from several poses in the DFT code, 3 runs (80 atoms): 535 to 936 s each on 8 vCPUs (AMD EPYC).", "r²SCAN+rVV10 relaxation, 2 runs (80 atoms): 101 to 702 s each on 8 vCPUs (AMD EPYC).", "r²SCAN+rVV10 single point, 2 runs (80 atoms): 403 to 674 s each on 8 vCPUs (AMD EPYC).", "rev-vdW-DF2 relaxation (80 atoms): 137 s on 8 vCPUs (AMD EPYC).", "rev-vdW-DF2 single point (80 atoms): 151 s on 8 vCPUs (AMD EPYC).", "vdW-DF2 relaxation (80 atoms): 677 s on 8 vCPUs (AMD EPYC).", "vdW-DF2 single point (80 atoms): 126 s on 8 vCPUs (AMD EPYC)."]}